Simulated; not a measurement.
{"formula": "ZrCrB4", "space_group": "Pbam", "property": "orbital make-up of the electronic states", "method": {"name": "r²SCAN, with Löwdin's projections of the states", "program": "our DFT code", "known_error": "In our tests on 61 crystals, our DFT code and VASP agreed within 0.05 eV on a centre and 1 point on a share nine times in ten, but another choice of orbitals often changes a share by 10 to 60% of itself, and typically moves a centre by 0.1 eV, or by 0.3 for an early metal's d and 0.7 for a metal's p."}, "notes": ["Our DFT code projects the states on free atoms' orbitals, made orthogonal by Löwdin's method, and our own script averages over energy, so counts and shares are approximate.", "A shell's centre is the mean energy of the middle 80% of its filled states, over all its element's atoms, and its marks are the means around their 10% and 90% points. Its count includes its share of the bonds, so a formally empty shell has one too.", "Energies are from the Fermi level, and states are counted down to −17 eV. A shell may have gaps between its marks, so its centre is a mean and needn't be a level. Weight in a distant band can pull a mark far out, and the centre too.", "Densities of states are of both spins, and are converged to about 5%, except beside narrow peaks and in dips. Those at the Fermi level are averaged over about 0.1 eV, so beside a steep edge they take in its tail.", "The rest of the states lies in shells that aren't named, such as most elements' outer s, or in no orbital, as between the atoms. Most metals' empty p shells aren't projected on, so their neighbours' counts and shares take in part of that weight.", "The remaining notes are on the crystal's structure and ground state.", "r²SCAN can give a metal moments that are too large, or that the real one lacks, and can choose the wrong order."], "values": {"filled_shells": {"Zr 4d": {"electrons_per_atom": 2.9, "centre_eV": -4.15, "lower_mark_eV": -9.5, "upper_mark_eV": -1.0}, "Cr 3d": {"electrons_per_atom": 5.1, "centre_eV": -2.98, "lower_mark_eV": -7.1, "upper_mark_eV": -0.7}, "B 2p": {"electrons_per_atom": 2.5, "centre_eV": -5.41, "lower_mark_eV": -10.3, "upper_mark_eV": -2.5}}, "states_at_the_fermi_level_per_eV_per_atom": 0.3, "mean_states_per_eV_per_atom_in_ranges_from_the_fermi_level": {"−1.5 to 0 eV": 0.2, "−0.3 to 0 eV": 0.24, "0 to 0.3 eV": 0.35, "0 to 1.5 eV": 0.39}, "shares_at_the_fermi_level_percent": {"Cr 3d": 55, "Zr 4d": 23, "B 2p": 19, "the rest": 3}, "states_at_the_fermi_level_per_eV_per_atom_of_its_element": {"Zr 4d": 0.42, "Cr 3d": 0.99, "B 2p": 0.085}}, "structure": {"cell": {"a": 5.832, "b": 11.272, "c": 3.305}, "sites": [["Zr", "4g", 0.1259, 0.1506, 0], ["Cr", "4g", 0.1294, 0.4145, 0], ["B", "4h", 0.0254, 0.6936, 0.5], ["B", "4h", 0.1157, 0.5476, 0.5], ["B", "4h", 0.1331, 0.9677, 0.5], ["B", "4h", 0.211, 0.8132, 0.5]], "relaxed_in": "r²SCAN", "starting_structure": "a calculated one from the Open Quantum Materials Database"}, "ground_state": {"method": "r²SCAN", "program": "our DFT code", "energy_above_hull_meV_per_atom": 0, "magnetic_order": "antiferromagnetic"}, "notes_on_the_results": {"notes": ["Within 1.5 eV of the Fermi level the density of states, per eV and atom and averaged over about 0.1 eV, is highest (0.51) at +1.15 eV. Within 1.5 eV of the Fermi level it is lowest (0.12) at −0.80 eV."]}, "run_times": {"this_property": ["Our DFT code, r²SCAN single point with density of states (48 atoms, 176 k-points, 840-point k-mesh for the density of states, spin-polarised): 3.3 min on 16 vCPUs (AMD EPYC)."]}}